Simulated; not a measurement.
{"formula": "Tl2Rh2SnO6", "space_group": "C2/m", "property": "band gap", "method": {"name": "HSE06, without phonons or spin–orbit coupling, but for the values that name the coupling", "program": "dft", "known_error": "In our tests on 13 compounds of Ru, Rh or Os without moments, to which it gave under 2.3 eV, HSE06's gap was always wider than the measured one, by 0.35 eV on average."}, "notes": ["HSE06's band edges were sought on its k-mesh, at points where the ground state's bands lie at or near their edges, and where its own levels pointed to a narrower gap. So a place that symmetry doesn't fix is usually taken from those bands, and is only rough.", "The change that spin–orbit coupling makes to the gap is from HSE06 made self-consistent with it.", "Coordinates of k are in the reciprocal axes of the conventional cell."], "structure": {"cell": {"a": 5.431, "b": 9.469, "c": 6.713, "beta": 107.97}, "sites": [["Tl", "4g", 0, 0.1698, 0], ["Rh", "4h", 0, 0.3336, 0.5], ["Sn", "2c", 0, 0, 0.5], ["O", "4i", 0.2779, 0, 0.3419], ["O", "8j", 0.2282, 0.1691, 0.659]], "relaxed_in": "r²SCAN", "starting_structure": "a calculated one from the Alexandria database"}, "values": {"band_gap_eV": 1.92, "gap_type": "indirect", "valence_top_at": "near k = (0, 0.64, 0)", "conduction_bottom_at": "near k = (0.63, 0, 0)", "least_direct_gap_eV": 2.09, "least_direct_gap_at": "near k = (0.65, 0, −0.03)", "band_gap_with_spin_orbit_eV": 1.81, "least_direct_gap_with_spin_orbit_eV": 1.97}, "ground_state": {"method": "r²SCAN", "program": "dft", "energy_above_hull_meV_per_atom": 18, "band_gap_eV": 0.82, "band_gap_with_spin_orbit_eV": 0.72, "magnetic_order": "none"}, "run_times": {"this_property": ["HSE06 single point with band energies, 2 runs (11 atoms): 15 s (3×3×3 k-mesh, bands at 2 k-points) and 24 s (100 k-points, bands at 8 k-points) on 16 vCPUs (Intel Xeon).", "HSE06+SOC single point with band energies (11 atoms, 3×3×3 k-mesh, bands at 2 k-points): 69 s on 16 vCPUs (Intel Xeon).", "Together these used 29 vCPU-minutes."]}}